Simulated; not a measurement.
{"formula": "La2Ir5B4", "space_group": "Fmmm", "property": "orbital make-up of the electronic states", "method": {"name": "r²SCAN, with Löwdin's projections of the states", "program": "our DFT code", "known_error": "In our tests on 61 crystals, our DFT code and VASP agreed within 0.05 eV on a centre and 1 point on a share nine times in ten, but another choice of orbitals often changes a share by 10 to 60% of itself, and typically moves a centre by 0.1 eV, or by 0.3 for an early metal's d and 0.7 for a metal's p."}, "notes": ["Our DFT code projects the states on free atoms' orbitals, made orthogonal by Löwdin's method, and our own script averages over energy, so counts and shares are approximate.", "A shell's centre is the mean energy of the middle 80% of its filled states, over all its element's atoms, and its marks are the means around their 10% and 90% points. Its count includes its share of the bonds, so a formally empty shell has one too.", "Energies are from the Fermi level, and states are counted down to −12 eV, or −17 for La 5d and B 2p. A shell may have gaps between its marks, so its centre is a mean and needn't be a level. Weight in a distant band can pull a mark far out, and the centre too.", "Densities of states are of both spins, and are converged to about 5%, except beside narrow peaks and in dips. Those at the Fermi level are averaged over about 0.1 eV, so beside a steep edge they take in its tail.", "The rest of the states lies in shells that aren't named, such as most elements' outer s, or in no orbital, as between the atoms. Most metals' empty p shells aren't projected on, so their neighbours' counts and shares take in part of that weight.", "The d shell of La is wide enough to take in part of the neighbours' states, so its weight in the filled states and at the Fermi level can be too high.", "The f shell of La is empty in the free atom, so its count is mixed in from other states, and its weight in the filled states and at the Fermi level depends much on the projection.", "These states are calculated without spin–orbit coupling, which would split Ir 5d."], "structure": {"cell": {"a": 5.558, "b": 10.099, "c": 11.354}, "sites": [["La", "8i", 0, 0, 0.3585], ["Ir", "4a", 0, 0, 0], ["Ir", "8e", 0.25, 0.25, 0], ["Ir", "8f", 0.25, 0.25, 0.25], ["B", "16m", 0, 0.1615, 0.1299]], "relaxed_in": "r²SCAN", "starting_structure": "a calculated one, made by putting other elements into a structure from the Materials Project or the Crystallography Open Database and relaxing it with the learned potential PET-OMat"}, "values": {"filled_shells": {"La 5d": {"electrons_per_atom": 2.1, "centre_eV": -3.63, "lower_mark_eV": -8.2, "upper_mark_eV": -0.8}, "La 4f": {"electrons_per_atom": 0.2, "centre_eV": -2.63, "lower_mark_eV": -5.9, "upper_mark_eV": -0.5}, "Ir 5d": {"electrons_per_atom": 7.8, "centre_eV": -4.11, "lower_mark_eV": -7.3, "upper_mark_eV": -1.9}, "B 2p": {"electrons_per_atom": 2.5, "centre_eV": -4.9, "lower_mark_eV": -7.7, "upper_mark_eV": -1.6}}, "states_at_the_fermi_level_per_eV_per_atom": 0.26, "mean_states_per_eV_per_atom_in_ranges_from_the_fermi_level": {"−1.5 to 0 eV": 0.25, "−0.3 to 0 eV": 0.2, "0 to 0.3 eV": 0.33, "0 to 1.5 eV": 0.56}, "shares_at_the_fermi_level_percent": {"Ir 5d": 34, "La 5d": 32, "B 2p": 17, "La 4f": 7, "the rest": 10}, "states_at_the_fermi_level_per_eV_per_atom_of_its_element": {"La 5d": 0.47, "La 4f": 0.098, "Ir 5d": 0.2, "B 2p": 0.12}}, "ground_state": {"method": "r²SCAN", "program": "our DFT code", "energy_above_hull_meV_per_atom": 0, "magnetic_order": "none"}, "notes_on_the_results": {"notes": ["Within 1.5 eV of the Fermi level the density of states, per eV and atom and averaged over about 0.1 eV, is highest (0.82) at +0.95 eV. Within 1.5 eV of the Fermi level it is lowest (0.097) at −0.45 eV."]}, "run_times": {"this_property": ["Our DFT code, r²SCAN single point with density of states (11 atoms, 8×8×8 k-mesh, 15×15×15 k-mesh for the density of states): 41 s on 16 vCPUs (AMD EPYC)."]}}